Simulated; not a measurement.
{"formula": "LiZnNbO4", "space_group": "P4_322", "property": "band gap under pressure", "method": {"name": "r²SCAN, from cells of slightly less and more volume with the shape and atoms relaxed, at 0 K", "program": "dft", "known_error": "In our tests of r²SCAN on nine mostly stiff crystals without moments, the gap's dE/d ln V was on average 1.0 eV from the measured one and its dE/dP 7 meV per GPa, though a soft crystal's error per GPa can be many times that."}, "notes": ["The remaining notes are on the crystal's structure and ground state.", "In a wide-gap oxide of Ti, V, Nb, Ta, Mo or W, the gap in r²SCAN is typically 0 to 15% below the measured edge of absorption, by our tests."], "structure": {"cell": {"a": 6.075, "c": 8.356}, "sites": [["Li", "4a", 0, 0.2153, 0], ["Zn", "4c", 0.2589, 0.2589, 0.625], ["Nb", "4b", 0.5, 0.2128, 0], ["O", "8d", 0.0163, 0.2631, 0.2529], ["O", "8d", 0.2657, 0.4816, 0.0159]], "relaxed_in": "r²SCAN", "starting_structure": "a measured one from the Crystallography Open Database"}, "values": {"gap_slope_with_pressure_meV_per_GPa": 8.4, "gap_slope_with_log_volume_eV": -1.05, "least_direct_gap_slope_with_log_volume_eV": -1.54, "hydrostatic_bulk_modulus_GPa": 125}, "ground_state": {"method": "r²SCAN", "program": "dft", "energy_above_hull_meV_per_atom": 0, "band_gap_eV": 3.43, "magnetic_order": "none"}, "notes_on_the_results": {"notes": ["With 2% less and more volume (steps of 0.02 in ln V), and the shape and atoms relaxed, the pressure changes by +2.61 and −2.40 GPa, which is a bulk modulus of 125 GPa. Each 1% of volume changes a by 0.31% and c by 0.38%.", "The r²SCAN gap changes by +20 meV when squeezed and by −22 meV when stretched, so dE/d ln V is −1.05 eV and dE/dP is 8.4 meV per GPa.", "The least direct gap changes by +29 meV when squeezed and by −33 meV when stretched, so its dE/d ln V is −1.54 eV and its dE/dP is 12.3 meV per GPa."]}, "run_times": {"this_property": ["r²SCAN relaxation in a fixed cell, 5 runs (28 atoms, 150 k-points): from 15 s (1 step) to 33 s (6 steps) on 16 vCPUs (AMD EPYC), summing to 2.2 min.", "r²SCAN single point with band energies, 3 runs (28 atoms, 36 k-points, bands at 16 k-points): 23 to 24 s each on 4 vCPUs (AMD EPYC), summing to 70 s.", "Together these used 40 vCPU-minutes."]}}